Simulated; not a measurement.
{"formula": "Ag6Au2Se3S", "space_group": "C2", "property": "spin–orbit splittings at the band edges", "method": {"name": "r²SCAN with spin–orbit coupling", "program": "dft", "known_error": "In our tests on 11 semiconductors with no atom heavier than tellurium, r²SCAN's split-off energies were typically 5% under the measured ones (in Carrier and Wei, arXiv:cond-mat/0403409), while its gaps are usually too narrow, and its spin splittings have had only one test against measurement (Sakano et al., arXiv:1205.3005)."}, "notes": ["The bands, and so the gap, were made self-consistent with spin–orbit coupling, with no atom moved.", "Coordinates of k are in the reciprocal axes of the conventional cell.", "The remaining notes are on the crystal's structure and ground state.", "r²SCAN puts Cu's and Ag's filled d levels too high, so such a compound's gap is typically 0.6 to 1.1 eV too narrow, and can close."], "caution": "Some of these results are doubtful; see the notes after them.", "structure": {"cell": {"a": 14.075, "b": 9.965, "c": 9.977, "beta": 134.9}, "sites": [["Ag", "2a", 0, 0.0056, 0], ["Ag", "2a", 0, 0.5, 0], ["Ag", "2b", 0, 0.2479, 0.5], ["Ag", "2b", 0, 0.7417, 0.5], ["Ag", "4c", 0.1289, 0.1195, 0.3822], ["Ag", "4c", 0.1297, 0.6216, 0.8708], ["Ag", "4c", 0.2485, 0.3627, 0.3698], ["Ag", "4c", 0.2478, 0.8713, 0.128], ["Au", "4c", 0.1234, 0.745, 0.2478], ["Au", "4c", 0.1263, 0.4953, 0.4998], ["Se", "4c", 0.0184, 0.3521, 0.7859], ["Se", "4c", 0.0187, 0.888, 0.7496], ["Se", "4c", 0.2339, 0.1004, 0.7538], ["S", "4c", 0.2353, 0.13, 0.2258]], "relaxed_in": "r²SCAN", "starting_structure": "a calculated one from the Materials Project"}, "values": {"r²SCAN_gap_without_the_coupling_eV": 0.43, "r²SCAN_gap_with_the_coupling_eV": 0.45, "valence_top_at": "near k = (0, 0.06, 0.01)", "conduction_bottom_at": "Γ", "valence_spin_splitting_meV": 20, "valence_spin_splitting_coefficient_α_eV_Å": 0.3, "conduction_spin_splitting_meV": 0, "conduction_spin_splitting_coefficient_α_eV_Å": 0.1}, "ground_state": {"method": "r²SCAN", "program": "dft", "energy_above_hull_meV_per_atom": 3, "magnetic_order": "none"}, "notes_on_the_results": {"notes": ["r²SCAN's gap with the coupling, 0.45 eV, is well under HSE06's with spin–orbit coupling, 0.92, which can make the spin splittings many times too large.", "Without the coupling, neither edge is a threefold level that lies clear of the other bands, so no split-off energy is given.", "Spins at the valence edge: the band's two branches lie 20 meV apart. The edge lies 0.037 Å⁻¹ from Γ, where time reversal makes them meet, and 4.0 meV higher than the band there. Near Γ they part by 2αk, with a linear coefficient α of 0.30 eV Å along [0 1 0], 0.13 roughly along [2 0 3], and 0.09 at right angles to both. The spins point towards the point or away from it, in a radial pattern, one way where k lies along [3 0 2] and the other way where it lies across that. Their component along any one axis makes up at most 86% of their squared length, with each direction of k weighted by its splitting squared. But the spin–orbit field that splits the branches keeps less to one axis than the spins do, since they follow it more fully along some axes than along others. The field's share, which is the largest α² over the sum of α² along α's three principal axes, is 78%, and counts as the overall share. Rashba's pattern makes up 1% of the spins' squared length, with the same weights.", "Spins at the conduction edge: the band's two branches lie within 1 meV of each other. Near Γ they part by 2αk, with a linear coefficient α of 0.10 eV Å roughly along [1 0 3] and 0.08 across it. The spins point towards the point or away from it, in a radial pattern. Their component along any one axis makes up at most 47% of their squared length, with each direction of k weighted by its splitting squared. Rashba's pattern makes up 15% of the spins' squared length, with the same weights.", "The remaining notes are on the crystal's structure and ground state.", "The ground state's band edges weren't searched for again with spin–orbit coupling, so its gap with that may be too wide."]}, "run_times": {"this_property": ["r²SCAN+SOC single point with band energies (24 atoms, 32 k-points, with a search for the band edges over many further k-points): 5.9 min on 16 vCPUs (AMD EPYC)."]}}